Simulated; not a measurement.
{"title": "On LaF₃(0001), one La atom takes 1 TMEDA", "sort": "ligand addition", "process": "A model of a step in thermal atomic layer etching. Materials and reagents are varied systematically, so this pair needn't be a known or workable etch.", "surface": "LaF₃(0001). The reacting atom is one of the top La atoms, chosen for its low coordination. It starts with 9 F as neighbours, of which no F is terminal.", "notation": "Each energy is that of its equation's right side less the left, so it's negative where energy is released. What isn't in square brackets is a gas. TMEDA is tetramethylethylenediamine.", "series": [{"series": "On fluorides and fluorinated surfaces, a metal atom takes 1 TMEDA", "what_changes": "the surface", "here": "LaF₃(0001)"}, {"series": "On LaF₃(0001), one La atom takes 1 of a neutral base", "what_changes": "the ligand", "here": "TMEDA"}], "method": {"slab": "The slab was cut from the crystal, at r²SCAN+rVV10's lattice, as a stoichiometric and nonpolar one whose ending the learned potential PET-MAD chose. Both its sides were relaxed in r²SCAN+rVV10 before its lowest atoms were held. For this record DFT relaxed all but the 24 held atoms of the slab's 108 (La₂₇F₈₁), in a periodic cell of 12.39 by 12.39 Å at 60° (1.33 nm²) that is 30 Å high.", "dft": "Plane-wave PAW DFT in our DFT code, with a cutoff of 570 eV (around which the plane waves fade out), the Γ point alone, Gaussian smearing of 0.02 eV and a dipole correction. Each gas is one molecule in a box, at the same cutoff. Structures were converged on r²SCAN+rVV10's own forces, to 0.03 eV/Å unless a doubt says otherwise, by our optimiser, in which a learned potential only chooses the next point. Each energy is then a single point with a search for lower electronic states, magnetic ones included. The values in HSE06-D3(BJ), rev-vdW-DF2, RPBE and ωB97M-V are such single points on r²SCAN+rVV10's structures, and not those methods' own minima or saddles. RPBE has no dispersion term, so can put a state that dispersion binds, as it does a large adsorbed molecule, far too high.", "search": "Each changed surface was searched with the potential PET-MAD-S 1.6, learned from r²SCAN without spin, with D3(BJ) added, in 144 to 480 relaxations from random starts, short hot dynamics, ligands placed anew and hops of anions. Only forms in which every ligand is whole and bonded to the reacting atom, and no other metal atom has moved by over 1.6 Å, were counted. Those counts include a deeper search, from new starts and with more moves of anions, for the surface without its La atom and 3 F. The vacancy was also searched without the limit on moves, which gained 0.1 eV at most. Molecules' shapes and spins were searched with the learned potential OrbMol-v2. DFT relaxed the lowest one or few of each, and its own lowest is given. A lower form may exist.", "crystal": "The bulk crystal is LaF₃ in the space group P-3c1, relaxed in r²SCAN+rVV10, with a 4×4×3 mesh of k-points."}, "known_errors": ["This sort of step hasn't been checked against measurements on surfaces.", "A search with twice the effort and another seed led DFT to a form of one of the changed surfaces over 0.1 eV lower in 11 of 46 repeated cases (by up to 1.33 eV). Those repeats were made without any deeper search. On halides, slabs with 1.5 to 2.1 times the atoms changed 12 cases' energies by 0.076 eV on average (2.1% of their mean size), and by at most 0.22. VASP, on the same structures and where it found the same total moments, changed 26 cases' energies by 0.035 eV on average (1.3% of their mean size), and by at most 0.18. A finer k-mesh changed 24 cases' energies by 0.007 eV on average (0.2% of their mean size), and by at most 0.08.", "With two or more ligands on the atom, one search alone can miss a far lower form. ", "Molecules and crystals passed our check of the changes between like cases, against measured or tabulated enthalpies, which include the vibrations that these energies lack. r²SCAN+rVV10's mean errors, with their shares of the enthalpies' mean size, were 0.17 eV (5%) for 19 sublimations of halides, 0.10 eV (9%) for 13 gaseous dimers and adducts, 0.31 eV (33%) for 9 gas reactions that each exchange two to four F for Cl (half of it from InF₃ alone) and 0.33 eV (35%) for 4 reactions that form gaseous acetylacetonates. In the first two groups its values mostly lie above the enthalpies. On r²SCAN+rVV10's structures the four shares were 4, 8, 50 and 52% in HSE06-D3(BJ); 11, 10, 39 and 46% in rev-vdW-DF2; 43, 42, 41 and 53% in RPBE; 4, 5, 35 and 24% in ωB97M-V.", "Energies are electronic ones, extrapolated to no smearing, with no zero-point, thermal or entropy terms and no spin–orbit coupling. They hold for this slab and coverage, and the slab's size wasn't varied for this case.", "These are differences between minima. No barrier was calculated, nor any decomposition of the ligands, and each gas is the one written molecule, though some would condense or form larger ones."], "values": [{"quantity": "energy to take up the last ligand", "definition": "[the starting surface] + TMEDA → [the surface with 1 TMEDA on its La atom]", "eV": {"r²SCAN+rVV10": -1.36, "HSE06-D3(BJ)": -1.42, "rev-vdW-DF2": -1.15, "RPBE": 0.28, "ωB97M-V": -1.46}, "agreement": "The 4 methods with dispersion agree on the sign, and span 0.31 eV, or 23% of r²SCAN+rVV10's value. RPBE, without dispersion, has the opposite sign to r²SCAN+rVV10."}, {"quantity": "energy for the atom to leave with its ligands", "definition": "[the surface with 1 TMEDA on its La atom] → [the surface without its La atom and 3 F] + LaF₃(TMEDA)", "eV": {"r²SCAN+rVV10": 5.85, "HSE06-D3(BJ)": 5.52, "rev-vdW-DF2": 4.8, "RPBE": 1.7, "ωB97M-V": 6.1}, "agreement": "The 4 methods with dispersion agree on the sign, and span 1.30 eV, or 22% of r²SCAN+rVV10's value. RPBE, without dispersion, has the same sign as r²SCAN+rVV10."}, {"quantity": "energy for the atom to leave as its plain halide", "definition": "[the starting surface] → [the surface without its La atom and 3 F] + LaF₃", "eV": {"r²SCAN+rVV10": 6.3, "HSE06-D3(BJ)": 5.88, "rev-vdW-DF2": 5.32, "RPBE": 3.04, "ωB97M-V": 6.5}, "agreement": "The 4 methods with dispersion agree on the sign, and span 1.18 eV, or 19% of r²SCAN+rVV10's value. RPBE, without dispersion, has the same sign as r²SCAN+rVV10."}, {"quantity": "energy of the whole removal from this site", "definition": "[the starting surface] + TMEDA → [the surface without its La atom and 3 F] + LaF₃(TMEDA)", "eV": {"r²SCAN+rVV10": 4.48, "HSE06-D3(BJ)": 4.11, "rev-vdW-DF2": 3.65, "RPBE": 1.98, "ωB97M-V": 4.64}, "agreement": "The 4 methods with dispersion agree on the sign, and span 0.99 eV, or 22% of r²SCAN+rVV10's value. RPBE, without dispersion, has the same sign as r²SCAN+rVV10."}, {"quantity": "energy of the whole removal from the bulk crystal", "definition": "[one La atom's share of the bulk crystal] + TMEDA → LaF₃(TMEDA)", "eV": {"r²SCAN+rVV10": 2.75, "HSE06-D3(BJ)": 2.64, "rev-vdW-DF2": 2.26, "RPBE": 1.32, "ωB97M-V": 2.87}, "agreement": "The 4 methods with dispersion agree on the sign, and span 0.61 eV, or 22% of r²SCAN+rVV10's value. RPBE, without dispersion, has the same sign as r²SCAN+rVV10."}], "states": {"about": "All of these are r²SCAN+rVV10's, unless a key names another method. An atom's number is its place in the cell, and a bonded neighbour is any atom within about 1.3 times the sum of the covalent radii. A slab's gap and edges are those of the whole thin slab at its k-points, surface states and underside included, so they aren't the material's own. Where a molecule has no bound empty level, its LUMO is a state of its box. The dipole is the whole cell's, and is positive where its positive end is on top. Numbers differ from state to state. Positions are those of the reacting atom, its ligands and their bonded neighbours, or of the atoms around a vacancy, with the vacuum along +z.", "each": [{"state": "the starting surface", "formula": "La₂₇F₈₁", "bonded_neighbours_Å": {"La27": "9 F at 2.37 to 2.97"}, "bonds_that_tie_it_to_the_surface_Å": {"La27": [2.37, 2.41, 2.42, 2.43, 2.48, 2.49, 2.51, 2.59, 2.97]}, "bader_charges_e": {"La27": 2.39}, "gap_eV": {"r²SCAN+rVV10": 6.93, "HSE06-D3(BJ)": 9.03}, "band_edges_from_the_vacuum_eV": {"r²SCAN+rVV10": {"highest_filled": -8.97, "lowest_empty": -2.04}, "HSE06-D3(BJ)": {"highest_filled": -10.04, "lowest_empty": -1.01}}, "dipole_e_Å": 0.01, "positions_Å": "La27 4.07 2.27 14.47; F65 6.55 1.16 13.26; F75 4.26 2.13 12.07; F83 3.93 4.47 13.26; F84 1.91 1.52 13.26; F85 4.13 0.00 13.67; F86 2.06 3.58 15.10; F87 6.19 3.58 14.66; F98 5.65 0.96 15.67; F99 2.54 0.83 15.67"}, {"state": "the surface with 1 TMEDA on its La atom", "formula": "La₂₇C₆H₁₆N₂F₈₁", "other_starts_relaxed_by_dft_lie_higher_by_eV": [0.0, 0.0, 0.09], "bonded_neighbours_Å": {"La27": "9 F at 2.45 to 2.92, N109 2.99"}, "bonds_that_tie_it_to_the_surface_Å": {"La27": [2.45, 2.45, 2.45, 2.48, 2.48, 2.48, 2.55, 2.63, 2.92]}, "ligands'_bonds_to_metal_atoms_Å": ["TMEDA: N109–La27 2.99, N114–La22 2.90"], "rise_from_its_starting_place_Å": 0.15, "bader_charges_e": {"La27": 2.38, "N109": -1.04, "N114": -1.03, "sum over the ligands": 0.1}, "gap_eV": {"r²SCAN+rVV10": 4.67, "HSE06-D3(BJ)": 5.97}, "band_edges_from_the_vacuum_eV": {"r²SCAN+rVV10": {"highest_filled": -5.9, "lowest_empty": -1.23}, "HSE06-D3(BJ)": {"highest_filled": -6.58, "lowest_empty": -0.61}}, "dipole_e_Å": 0.62, "positions_Å": "La22 6.24 6.07 14.61; La27 4.02 2.41 14.62; F75 4.33 2.15 12.10; F83 3.71 4.42 13.21; F84 1.91 1.56 13.29; F85 4.16 0.11 13.76; F86 1.93 3.63 15.14; F87 6.19 3.59 14.39; F97 4.18 5.17 15.54; F98 5.89 1.14 15.58; F99 2.49 0.83 15.72; N109 3.95 2.78 17.59; C110 4.66 1.64 18.20; C111 2.54 2.71 18.00; C112 4.49 4.05 18.09; C113 5.96 4.28 17.75; N114 6.34 5.70 17.48; C115 5.47 6.68 18.15; C116 7.70 5.92 17.98; H117 4.23 0.71 17.82; H118 5.71 1.66 17.94; H119 4.55 1.67 19.30; H120 1.99 3.54 17.56; H121 2.46 2.78 19.10; H122 2.11 1.78 17.67; H123 4.34 4.10 19.18; H124 3.88 4.83 17.64; H125 6.58 3.91 18.58; H126 6.23 3.69 16.87; H127 5.92 7.66 18.04; H128 4.48 6.72 17.68; H129 5.36 6.46 19.22; H130 8.05 6.91 17.67; H131 7.73 5.86 19.08; H132 8.37 5.17 17.56"}, {"state": "TMEDA", "formula": "C₆H₁₆N₂", "bader_charges_e": {"N6": -1.03}}, {"state": "the surface without its La atom and 3 F", "formula": "La₂₆F₇₈", "other_starts_relaxed_by_dft_lie_higher_by_eV": [0.05, 0.15], "bonded_neighbours_Å": {"F82": "La15 2.37, La26 2.47, La14 2.67", "F73": "La25 2.37, La26 2.58, La24 2.66", "F81": "La5 2.45, La24 2.46, La22 2.61", "F94": "La7 2.43, La19 2.55, La25 2.61", "F84": "La19 2.33, La22 2.37", "F83": "La7 2.31, La14 2.42", "F95": "La14 2.32, La15 2.37", "La15": "8 F at 2.37 to 2.96"}, "gap_eV": {"r²SCAN+rVV10": 6.39, "HSE06-D3(BJ)": 8.53}, "dipole_e_Å": 0.2, "positions_Å": "La15 0.14 2.26 14.46; F73 4.30 2.24 11.92; F81 4.04 4.77 13.41; F82 2.01 1.29 13.35; F83 4.10 -0.75 15.29; F84 -5.83 3.83 15.07; F94 6.53 1.07 13.49; F95 1.17 0.60 15.81"}, {"state": "LaF₃(TMEDA)", "formula": "LaC₆H₁₆N₂F₃", "bonded_neighbours_Å": {"La1": "F2 2.16, F3 2.17, F4 2.17, N10 2.72, N5 2.75"}, "bader_charges_e": {"La1": 2.22, "F2": -0.78, "F3": -0.78, "F4": -0.79, "N5": -1.07, "N10": -1.08}, "homo_lumo_gap_eV": {"r²SCAN+rVV10": 5.85, "HSE06-D3(BJ)": 6.46}, "positions_Å": "La1 9.58 7.55 8.86; F2 10.84 8.62 7.47; F3 7.95 6.36 8.07; F4 10.51 6.83 10.68; N5 8.04 8.65 10.86; C6 7.30 7.42 11.14; C7 8.80 9.04 12.06; C8 7.14 9.73 10.43; C9 6.78 9.61 8.96; N10 7.96 9.59 8.09; C11 8.69 10.86 8.11; C12 7.59 9.25 6.72; H13 8.00 6.64 11.43; H14 6.58 7.56 11.97; H15 6.76 7.08 10.26; H16 9.48 8.24 12.32; H17 8.13 9.26 12.90; H18 9.38 9.94 11.84; H19 7.64 10.68 10.61; H20 6.22 9.74 11.03; H21 6.10 10.43 8.69; H22 6.23 8.67 8.78; H23 9.54 10.78 7.44; H24 8.05 11.70 7.78; H25 9.06 11.08 9.11; H26 6.92 10.00 6.28; H27 8.49 9.19 6.11; H28 7.09 8.28 6.71"}, {"state": "LaF₃", "formula": "LaF₃", "bonded_neighbours_Å": {"La1": "F2 2.10, F3 2.10, F4 2.10"}, "bader_charges_e": {"La1": 2.24, "F4": -0.75}}]}, "run_times": ["r²SCAN+rVV10 relaxation in our DFT code, with the learned potential PET-MAD choosing the steps, 11 runs (104 to 132 atoms): 36 to 398 s each on 16 vCPUs (AMD EPYC, Intel Xeon).", "r²SCAN+rVV10 single point in our DFT code, with a search for lower electronic states, 11 runs (104 to 132 atoms): 54 to 243 s each on 16 vCPUs (AMD EPYC, Intel Xeon).", "search for low forms with the learned potential PET-MAD and D3(BJ), 5 runs (104 to 132 atoms): 1,548 to 3,701 s each on 16 vCPUs (AMD EPYC, Intel Xeon).", "search for low forms with the learned potential PET-MAD and D3(BJ) (108 atoms): 1,878 s on 32 vCPUs (AMD EPYC).", "rev-vdW-DF2 single point in our DFT code, with a search for lower electronic states, 4 runs (104 to 132 atoms): 42 to 240 s each on 16 vCPUs (AMD EPYC, Intel Xeon).", "RPBE single point in our DFT code, with a search for lower electronic states, 4 runs (104 to 132 atoms): 34 to 69 s each on 16 vCPUs (AMD EPYC).", "HSE06-D3(BJ) single point in our DFT code, with a search for lower electronic states, 2 runs (104 to 108 atoms): 15 to 16 s each on one H100.", "ωB97M-V single point in our DFT code, with a search for lower electronic states, 3 runs (104 to 108 atoms): 33 to 36 s each on one H200.", "HSE06-D3(BJ) single point in our DFT code, with a search for lower electronic states (132 atoms): 526 s on 16 vCPUs (Intel Xeon).", "ωB97M-V single point in our DFT code, with a search for lower electronic states (132 atoms): 2,623 s on 16 vCPUs (Intel Xeon).", "search for a molecule's low forms with the learned potential OrbMol-v2, 3 runs (4 to 28 atoms): 17 to 60 s each on 8 vCPUs (AMD EPYC, Intel Xeon).", "r²SCAN+rVV10 relaxation of a molecule in our DFT code, with the learned potential OrbMol-v2 choosing the steps, 3 runs (4 to 28 atoms): 30 to 229 s each on 16 vCPUs (AMD EPYC, Intel Xeon).", "r²SCAN+rVV10 single point of a molecule in our DFT code, with a search for lower electronic states, 2 runs (4 to 24 atoms): 30 to 62 s each on 8 vCPUs (AMD EPYC).", "rev-vdW-DF2 single point of a molecule in our DFT code, with a search for lower electronic states, 2 runs (4 to 24 atoms): 22 to 32 s each on 8 vCPUs (AMD EPYC).", "RPBE single point of a molecule in our DFT code, with a search for lower electronic states, 2 runs (4 to 24 atoms): 13 to 18 s each on 8 vCPUs (AMD EPYC).", "HSE06-D3(BJ) single point of a molecule in our DFT code, with a search for lower electronic states (24 atoms): 14 s on one H200.", "ωB97M-V single point of a molecule in our DFT code, with a search for lower electronic states (24 atoms): 26 s on one H200.", "r²SCAN+rVV10 single point of a molecule in our DFT code, with a search for lower electronic states (28 atoms): 71 s on 16 vCPUs (Intel Xeon).", "rev-vdW-DF2 single point of a molecule in our DFT code, with a search for lower electronic states (28 atoms): 39 s on 16 vCPUs (Intel Xeon).", "RPBE single point of a molecule in our DFT code, with a search for lower electronic states (28 atoms): 95 s on 16 vCPUs (Intel Xeon).", "HSE06-D3(BJ) single point of a molecule in our DFT code, with a search for lower electronic states (28 atoms): 87 s on 16 vCPUs (AMD EPYC).", "ωB97M-V single point of a molecule in our DFT code, with a search for lower electronic states (28 atoms): 186 s on 16 vCPUs (Intel Xeon).", "HSE06-D3(BJ) single point of a molecule in our DFT code, with a search for lower electronic states (4 atoms): 27 s on 8 vCPUs (AMD EPYC).", "ωB97M-V single point of a molecule in our DFT code, with a search for lower electronic states (4 atoms): 84 s on 8 vCPUs (AMD EPYC).", "HSE06-D3(BJ) single point in our DFT code, with a search for lower electronic states (104 atoms): 16 s on one H200.", "r²SCAN+rVV10 single point of the bulk crystal in our DFT code, with a search for lower electronic states (24 atoms): 11 s on 16 vCPUs (AMD EPYC).", "rev-vdW-DF2 single point of the bulk crystal in our DFT code, with a search for lower electronic states (24 atoms): 9 s on 16 vCPUs (AMD EPYC).", "RPBE single point of the bulk crystal in our DFT code, with a search for lower electronic states (24 atoms): 9 s on 16 vCPUs (AMD EPYC).", "HSE06-D3(BJ) single point of the bulk crystal in our DFT code, with a search for lower electronic states (24 atoms): 364 s on 16 vCPUs (AMD EPYC).", "ωB97M-V single point of the bulk crystal in our DFT code, with a search for lower electronic states (24 atoms): 36 s on one H200."]}